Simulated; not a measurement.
{"formula": "ScAg8", "space_group": "I4/mmm", "property": "relaxed structure and formation energy", "method": {"name": "r²SCAN", "program": "dft", "known_error": "On alloys and other crystals with few anions or none in our tests, it missed measured formation enthalpies by 0.05 eV per atom and volumes by 1.5% on average. Its competing phases and elements may have used any of our builds. Put on one zero, their energies agreed within 0.13 meV per atom in nine of ten, but about one magnetic run in fifty ended in another state."}, "notes": ["A learned potential took the relaxation's first steps, and DFT finished it. No distortion of lower symmetry was looked for, except any that an order of spins or orbitals brings, so the crystal may be unstable against one.", "The hull is built from a list of measured and predicted phases of these elements, in the same method. Most of those were relaxed by a learned potential and then loosely by DFT, which in a few left the potential's cell as it was.", "In our tests the cohesive energies of 22 transition metals missed by 0.4 eV per atom on average, and a compound carries its elements' errors in proportion.", "The states at the Fermi level are averaged over about 0.1 eV.", "A label such as Ag1 counts that element's sites, in the structure's order.", "The formation energy is relative to hcp Sc (ferromagnetic in r²SCAN, unlike the real metal; the moments lower that metal by about 40 meV per Sc atom) and fcc Ag.", "Our list of phases has no other structure of this formula, so none was compared."], "values": {"formation_energy_eV_per_atom": -0.048, "energy_above_hull_meV_per_atom": 56, "cohesive_energy_eV_per_atom": 3.05, "band_gap_eV": 0.0, "states_at_fermi_level_per_eV_per_atom": 0.4, "unenhanced_sommerfeld_coefficient_mJ_per_K2_per_mol_of_atoms": 0.95, "density_g_per_cm3": 9.46, "volume_Å3_per_atom": 17.71, "magnetic_order": "none", "dimensions_of_bonding": 3, "is_polar": false, "nearest_neighbours_Å": {"Ag–Ag": 2.9, "Sc–Ag": 2.92}, "neighbours": {"Sc": "12 Ag (4 at 2.92 and 8 at 2.94 Å) [cuboctahedron]", "Ag1": "10 Ag (4 at 2.91 and 6 at 2.93 Å) and 2 Sc at 2.94 Å [cuboctahedron]", "Ag2": "11 Ag at 2.90 to 2.93 Å and 1 Sc at 2.92 Å [cuboctahedron]"}, "lowest_mixture_of_other_formulas": [{"formula": "ScAg4", "space_group": "I4/m", "share_of_atoms": 0.556, "formation_energy_eV_per_atom": -0.187, "structure_is_from": "the Materials Project"}, {"formula": "Ag", "share_of_atoms": 0.444}], "energy_above_that_mixture_meV_per_atom": 56}, "structure": {"cell": {"a": 8.754, "c": 4.161}, "sites": [["Sc", "2a", 0, 0, 0], ["Ag", "8h", 0.3324, 0.3324, 0], ["Ag", "8i", 0.3341, 0, 0]], "relaxed_in": "r²SCAN", "before_relaxation": {"source": "a calculated one from the Alexandria database", "space_group": "I4/mmm", "cell": {"a": 8.83, "c": 4.223}, "sites": [["Sc", "2a", 0, 0, 0], ["Ag", "8h", 0.333, 0.333, 0], ["Ag", "8i", 0.3337, 0, 0]]}}, "notes_on_the_results": {"notes": ["The relaxed crystal is itself among the listed phases, one from Alexandria.", "No lower state came from starting with parallel or opposed spins."]}, "run_times": {"relaxation_and_ground_state": ["The learned potential PET-MAD, first guess at the structure, which DFT may not use (9 atoms): 17 s on 4 vCPUs (AMD EPYC).", "r²SCAN single point, 7 runs: from 7 s (9 atoms, 192 k-points, light settings) to 29 s (18 atoms, 96 k-points, spin-polarised, light settings) on 4 vCPUs, summing to 97 s.", "r²SCAN single point, 2 runs (18 atoms, 96 k-points, spin-polarised, light settings): 14 to 16 s each on 16 vCPUs.", "r²SCAN relaxation, 2 runs (9 atoms): 8 s (320 k-points, 6 steps) and 9 s (648 k-points, 5 steps) on 16 vCPUs (AMD EPYC).", "r²SCAN single point with band energies (9 atoms, 320 k-points, bands at 145 k-points): 8 s on 16 vCPUs (AMD EPYC).", "Together these used 22 vCPU-minutes."]}}